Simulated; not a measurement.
{"formula": "NpCl4", "space_group": "I4_1/amd", "property": "lattice thermal conductivity", "of": {"temperature_K": 300}, "method": {"name": "harmonic phonons by finite displacements in r²SCAN+rVV10", "program": "Our DFT code for the forces and phonopy 4.13 for the interpolation, with our own scripts for the force constants and sums", "known_error": "In our tests of r²SCAN, 11 of 136 crystals with a measured structure had an imaginary mode, and in 7 crystals whose lowest mode was at 20i to 73i cm⁻¹, VASP's lay within 9 cm⁻¹ of it."}, "notes": ["Its magnetic state has less symmetry than its space group, as has any distortion that comes with it, which can split modes, and where it makes two kinds of one named point, the softer is listed.", "Wavevectors q are in the reciprocal axes of the conventional cell.", "The vibrations are calculated without spin–orbit coupling, which can shift them with such heavy atoms.", "We haven't tested the vibrations of any compound of Np, Pu, Am or Cm against measurement.", "The remaining notes are on the crystal's structure and ground state.", "A partly filled 5f shell has several states in r²SCAN, and a calculation can end in one that is up to 0.1 eV per atom above the lowest, with another gap and another ranking of the magnetic orders.", "The ground state's moments on neptunium are the spins alone, without the orbital moments that spin–orbit coupling brings. The real moments on neptunium, and their order, may be quite different, or they may vanish.", "r²SCAN puts the filled 5f levels of neptunium too high and the empty ones too low, so the real gap may be much wider than r²SCAN's, as it was by 1.5 to 2 eV in our tests of three dioxides.", "r²SCAN+rVV10 can choose the wrong magnetic order, or give one to a crystal that really has none."], "caution": "Some of these results are doubtful; see the notes after them.", "values": {"conductivity_W_per_m_K": null}, "structure": {"origin_choice": 2, "cell": {"a": 8.283, "c": 7.454}, "sites": [["Np", "4a", 0, 0.75, 0.125], ["Cl", "16h", 0, 0.0622, 0.1974]], "relaxed_in": "r²SCAN+rVV10", "starting_structure": "a measured one from the Crystallography Open Database"}, "ground_state": {"method": "r²SCAN+rVV10", "program": "our DFT code", "energy_above_hull_meV_per_atom": 0, "magnetic_order": "ferromagnetic", "kind_of_order_is_decided_in_this_method": false}, "notes_on_the_results": {"notes": ["No conductivity was calculated, since the Boltzmann equation needs every phonon to be real.", "There are imaginary modes at 5 of the 6 wavevectors that were calculated. The lowest calculated mode is 199i cm⁻¹ at the zone-boundary point q = (0, 0, 1). It has 81% of its kinetic energy on Cl and 19% on Np, and moves the atoms mostly perpendicular to c. Cl moves furthest. So the crystal would distort at 0 K, unless zero-point motion prevents it. Heat can make such a structure stable, which harmonic phonons can't show.", "In a magnet with a gap, an imaginary mode of over half the spectrum's highest frequency may mean that the electrons' calculated state is itself unstable, or nearly so, to another order of charges or orbitals. Its size may then be far off, and it needn't show that the real crystal distorts.", "The remaining notes are on the crystal's structure and ground state.", "A distortion to a lower symmetry strains the crystal by up to 0.3% and shifts atoms by up to 0.07 Å, which is averaged out in the structure that is given."]}, "run_times": {"this_property": ["Our DFT code, r²SCAN+rVV10 single point, 78 runs (spin-polarised): from 2.4 min (10 atoms, 128 k-points) to 32 min (20 atoms, 64 k-points) on 16 vCPUs (AMD EPYC), summing to 18 h.", "Our DFT code, PBEsol+U single point, 5 runs (spin-polarised): from 26 s (20 atoms, 16 k-points, light settings) to 83 s (20 atoms, 18 k-points) on 4 vCPUs (AMD EPYC), summing to 4.1 min.", "Our DFT code, PBEsol+U single point, 2 runs (20 atoms, spin-polarised): 31 s (96 k-points) and 70 s (18 k-points) on 16 vCPUs (AMD EPYC).", "Our DFT code, PBEsol+U search for the lowest filling of the orbitals, 2 runs (20 atoms, 9 k-points, spin-polarised, light settings): 19 s to 2.9 min each on 4 vCPUs (AMD EPYC).", "Our DFT code, PBEsol+U relaxation (20 atoms, 18 k-points, spin-polarised, 5 steps): 61 s on 16 vCPUs (AMD EPYC).", "Our DFT code, PBEsol+U single point with band energies, 2 runs (10 atoms, 180 k-points, spin-polarised): 17 s (bands at 12 k-points) and 21 s (bands at 69 k-points) on 16 vCPUs (AMD EPYC).", "Our DFT code, PBEsol+U DFPT permittivity and Born charges with their ground state (10 atoms, 4×4×4 k-mesh, 4×4×4 k-mesh for the field's response in a reduced basis, 8×8×8 k-mesh for the sum of the electric susceptibility, spin-polarised): 1.8 min on 16 vCPUs (AMD EPYC).", "phonopy, phonon spectrum and thermal properties from given force constants (10 atoms): 4 s on 4 vCPUs (AMD EPYC).", "phonopy, phonon density of states from given force constants (10 atoms): 2 s on 4 vCPUs (AMD EPYC).", "Together these used 285 vCPU-hours."]}}